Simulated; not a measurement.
{"formula": "SrNb8O14", "space_group": "Pbam", "property": "Seebeck coefficient against doping and temperature", "of": {"carriers": "electrons"}, "method": {"name": "Boltzmann equation at a constant relaxation time, on HSE06's bands with spin–orbit coupling, as our own script fitted them to its levels and r²SCAN's", "program": "The DFT code and BoltzTraP2 26.3.1", "known_error": "In our tests on 16 doped crystals with gaps under 1 eV in r²SCAN, it missed 66 measured coefficients by 20 μV/K in the median, and nine in ten by under 70. Our checks add no k-points between the lines that a note describes, so a value can occasionally be off by several times what they show, above all where many bands cross near an edge, as in a supercell."}, "notes": ["Each mass is that of one parabolic band with as many electrons and the same conductivity or Seebeck coefficient. Those are of the electrons alone, and count the undoped crystal's own among them.", "The values without an axis are for grains of all orientations side by side.", "While one sign of carrier conducts, the coefficient depends on how the relaxation time changes with energy, and not on its length. The second set of values has scattering in proportion to the density of states, which in doped crystals missed measurements by more, nearly always falling short, and sometimes had the wrong sign.", "The highest power factor is sought among the dopings of 10¹⁷ to 10²¹ per cm³ that give the coefficient the carriers' own sign, and leave the Fermi level within 0.5 eV of the gap.", "Doping only moves the Fermi level in the static crystal's bands, which is crude at 10²¹ per cm³. Phonon drag and polarons are left out, and whether the crystal can be so doped or so heated isn't calculated."], "caution": "Some of these results are doubtful; see the notes after them.", "values": {"net_doping_per_cm3": [1e+18, 1e+19, 1e+20, 1e+21], "seebeck_coefficient_microvolt_per_K": {"300 K": [-534, -337, -152, -37], "600 K": [-620, -424, -231, -72], "900 K": [-462, -459, -276, -100]}, "seebeck_coefficient_with_scattering_by_density_of_states_microvolt_per_K": {"300 K": [-496, -298, -114, -14], "600 K": [-572, -375, -183, -41], "900 K": [-518, -417, -227, -63]}, "seebeck_coefficient_by_axis_microvolt_per_K": {"a": {"300 K": [-533, -336, -151, -8], "600 K": [-611, -415, -220, -40], "900 K": [-456, -442, -257, -74]}, "b": {"300 K": [-530, -332, -145, -34], "600 K": [-605, -413, -220, -62], "900 K": [-230, -426, -265, -95]}, "c": {"300 K": [-536, -339, -154, -46], "600 K": [-626, -430, -237, -83], "900 K": [-539, -473, -285, -108]}}, "conductivity_over_relaxation_time_1e18_per_ohm_m_s": {"300 K": [0.024, 0.24, 2.4, 21], "600 K": [0.024, 0.23, 2.3, 20], "900 K": [0.066, 0.23, 2.1, 18]}, "conductivity_over_relaxation_time_by_axis_1e18_per_ohm_m_s": {"a": {"300 K": [0.016, 0.16, 1.6, 12], "600 K": [0.016, 0.15, 1.5, 10], "900 K": [0.041, 0.14, 1.3, 9.2]}, "b": {"300 K": [0.013, 0.13, 1.3, 9.2], "600 K": [0.012, 0.12, 1.1, 8.4], "900 K": [0.038, 0.11, 1.0, 7.7]}, "c": {"300 K": [0.043, 0.43, 4.4, 41], "600 K": [0.043, 0.43, 4.3, 40], "900 K": [0.12, 0.44, 4.1, 38]}}, "undoped_seebeck_coefficient_microvolt_per_K": {"600 K": -568, "900 K": -422}, "undoped_seebeck_coefficient_with_scattering_by_density_of_states_microvolt_per_K": {"600 K": -777, "900 K": -529}, "undoped_seebeck_coefficient_by_axis_microvolt_per_K": {"a": {"600 K": -594, "900 K": -421}, "b": {"600 K": null, "900 K": -124}, "c": {"600 K": -731, "900 K": -530}}, "undoped_conductivity_over_relaxation_time_1e18_per_ohm_m_s": {"600 K": 0.0019, "900 K": 0.056}, "undoped_conductivity_over_relaxation_time_by_axis_1e18_per_ohm_m_s": {"a": {"600 K": 0.0012, "900 K": 0.034}, "b": {"600 K": 0.0013, "900 K": 0.035}, "c": {"600 K": 0.0031, "900 K": 0.098}}, "undoped_carriers_of_each_sign_per_cm3": {"600 K": 6.7e+16, "900 K": 2.2e+18}, "fermi_level_above_the_conduction_band_bottom_eV": {"300 K": [-0.1, -0.04, 0.04, 0.24], "600 K": [-0.25, -0.13, 0.01, 0.23], "900 K": [-0.34, -0.24, -0.05, 0.21]}, "conductivity_mass_in_electron_masses": {"300 K": [1.2, 1.2, 1.2, 1.4], "600 K": [1.2, 1.2, 1.2, 1.4], "900 K": [1.3, 1.3, 1.3, 1.5]}, "seebeck_mass_in_electron_masses": {"300 K": [1.4, 1.4, 1.3, 1.2], "600 K": [1.3, 1.3, 1.3, 1.2], "900 K": [1.3, 1.3, 1.3, 1.2]}, "highest_power_factor_over_relaxation_time_1e10_W_per_m_K2_s": {"300 K": 5.7, "600 K": 15, "900 K": 22}, "doping_at_that_power_factor_per_cm3": {"300 K": 1e+20, "600 K": 3e+20, "900 K": 4e+20}, "seebeck_coefficient_at_that_power_factor_microvolt_per_K": {"300 K": -132, "600 K": -147, "900 K": -163}, "gap_of_these_bands_eV": 0.92}, "structure": {"cell": {"a": 9.255, "b": 10.281, "c": 5.949}, "sites": [["Sr", "2a", 0, 0, 0], ["Nb", "4g", 0.1195, 0.335, 0], ["Nb", "4h", 0.117, 0.8371, 0.5], ["Nb", "8i", 0.1253, 0.5767, 0.2313], ["O", "2b", 0, 0, 0.5], ["O", "2d", 0, 0.5, 0.5], ["O", "4g", 0.2365, 0.1514, 0], ["O", "4h", 0.233, 0.6802, 0.5], ["O", "8i", 0.0057, 0.7537, 0.2466], ["O", "8i", 0.2393, 0.9136, 0.2468]], "relaxed_in": "r²SCAN", "starting_structure": "a measured one from the Crystallography Open Database"}, "ground_state": {"method": "r²SCAN", "program": "dft", "energy_above_hull_meV_per_atom": 0, "magnetic_order": "none"}, "notes_on_the_results": {"notes": ["The bands are r²SCAN's, corrected by a fit to HSE06's own levels at 48 k-points. Near the edges the fit misses a point that is left out of it by about 7 meV, on average.", "The bands have a gap of 0.92 eV, against a gap of 0.41 eV in r²SCAN with spin–orbit coupling. HSE06 was made self-consistent on a thin k-mesh, which can widen a narrow gap by about 0.05 eV.", "Within 0.3 eV of their bottom, the conduction bands have minima at Γ (one valley).", "The sums count the calculated bands' states within 1.2 eV of the band edges, with BoltzTraP2's limit on the Fermi function's argument (fd._FD_XMAX) set to 60. For the second set, our script finds the mean squared velocity at each energy in bins of 0.005 meV, on up to eight randomly shifted k-meshes.", "BoltzTraP2 interpolated the bands from 268 k-points that symmetry leaves distinct, and misses further points near the edges by about 2 meV. The crystal's lattice planes lie up to 10.3 Å apart, so each k-point near a band edge was put on a line of 12 across the zone, at right angles to those planes. As a check, the sums were repeated with lines of half as many, and with a Fourier series that is smoother from one line to the next, each time with other random shifts. That changes the given tables of Seebeck coefficients and conductivities by 5% or less, with a coefficient's size taken as at least 86 μV/K and at most 500. Any that it changes by over 5%, or doesn't give, is null, as is an axis's coefficient wherever its conductivity is. So is any mass or power factor that rests on one, or itself changes by over 10%, or whose best doping isn't settled.", "The undoped crystal's own electrons and holes change the coefficient by 10 μV/K or more up to 10¹⁹ per cm³ at 900 K, and the second set's often at heavier doping and lower temperature too. Those values hang on the gap, and on giving electrons and holes the same relaxation time.", "The undoped values hang on the gap, and the coefficient above all on the assumption that electrons and holes have the same relaxation time. At 600 K they hold only for a perfect crystal, since a real one's defects can outnumber so few carriers. At 300 K so few carriers cross the gap that they aren't given.", "The remaining notes are on the crystal's structure and ground state.", "In r²SCAN, a gap as narrow as this crystal's is often half the real one, or less."]}, "run_times": {"this_property": ["r²SCAN+SOC single point with band energies, 8 runs (46 atoms, 54 k-points): from 64 s (bands at 25 k-points) to 2.1 min (bands at 20 k-points) on 16 vCPUs, summing to 13 min.", "Gaussian-process model of a hybrid's correction to the bands, 4 runs: 1 to 3 s each on 4 vCPUs (Intel Xeon), summing to 8 s.", "HSE06+SOC single point with band energies, 7 runs (46 atoms, 12 k-points, bands at 6 k-points, light settings): 7.6 to 14 min each on 8 vCPUs, summing to 76 min.", "r²SCAN+SOC single point with band energies, 4 runs (46 atoms, 54 k-points): from 2.5 min to 5.2 min (both of those: bands at 38 k-points) on 16 vCPUs (Intel Xeon), summing to 18 min.", "BoltzTraP2, band interpolation and Boltzmann transport, 3 runs (46 atoms, 20 bands): from 15 s (174 irreducible k-points) to 16 s (268 irreducible k-points) on 4 vCPUs (AMD EPYC), summing to 46 s.", "BoltzTraP2, band interpolation and search for valleys (46 atoms, 20 bands, 123 irreducible k-points): 4 s on 4 vCPUs (AMD EPYC).", "Together these used 18 vCPU-hours."]}}